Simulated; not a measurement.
{"formula": "ErBe13", "space_group": "Fm-3c", "property": "phonon-limited electrical resistivity", "method": {"name": "Harmonic phonons and their coupling to the electrons by linear response in r²SCAN, without spin–orbit coupling, and then the Boltzmann equation, whose result our own script scales to the converged plasma energy", "program": "our DFT code", "known_error": "In our tests it gave 0.35 to 1.6 times the measured resistivities of 37 compounds, and typically 0.85 times, but no crystal in those tests has 4f moments."}, "notes": ["The mesh of phonons stands for a supercell 14 Å wide. The electrons' smearing of 0.4 eV, with which the phonons were calculated, can hide a weak charge-density wave. For the sums over the Fermi surface, the phonons and their coupling were interpolated onto a much denser mesh.", "The wire is a square one along an edge of the cubic cell, whose walls scatter every electron diffusely. Wires in other directions may differ: in our two tests on cubic metals, they gave up to 7% more in NiAl, and about twice as much in ReO₃.", "The mean free path isn't scaled to the converged plasma energy, and its convergence with the mesh for the Fermi surface wasn't checked. With an eighth of the points on the mesh for the Fermi surface, the resistivity comes out within 1%, and the wire's differs by under 1%. The full mesh's density of states is within 3% of the converged one. The phonons' own mesh wasn't refined.", "The 4f moments of Er, which would scatter the carriers too, are left out.", "In our tests on 20 superconductors, λ in r²SCAN was typically 1.5 times the value inferred from experiment.", "The remaining notes are on the crystal's structure and ground state.", "Er is calculated as trivalent, with its 4f electrons held in the core, so their moment and levels are left out. Its PAW file is pslibrary's, regenerated with an added f projector that was set by agreement with VASP."], "values": {"resistivity_300K_microohm_cm": 14, "resistivity_rise_300K_percent_per_K": 0.57, "resistivity_77K_microohm_cm": 0.49, "resistivity_of_8nm_wire_along_best_of_three_axes_300K_microohm_cm": 39, "current_weighted_mean_free_path_300K_nm": 14, "drude_lifetime_300K_fs": 20, "electronic_thermal_conductivity_by_wiedemann_franz_300K_W_per_m_K": 53, "plasma_energy_eV": 4.2, "root_mean_square_fermi_speed_1e6_m_per_s": 0.61, "states_of_both_spins_at_fermi_level_per_eV_per_atom": 0.17, "electron_phonon_coupling_lambda": 0.32, "transport_electron_phonon_coupling": 0.32, "phonon_energy_below_which_half_of_the_transport_coupling_lies_meV": 60, "phonon_energy_below_which_half_of_the_resistivity_at_77K_lies_meV": 15}, "structure": {"cell": {"a": 10.147}, "sites": [["Er", "8a", 0.25, 0.25, 0.25], ["Be", "8b", 0, 0, 0], ["Be", "96i", 0, 0.1143, 0.1767]], "relaxed_in": "r²SCAN", "starting_structure": "a calculated one from the Materials Project"}, "ground_state": {"method": "r²SCAN", "program": "our DFT code", "energy_above_hull_meV_per_atom": 0, "magnetic_order_without_4f_moments": "none"}, "notes_on_the_results": {"notes": ["In μΩ cm, the resistivity is 1207 times the transport coupling, λ_tr, over the square of the plasma energy in eV, times 0.67 for how fully 300 K excites the phonons, and times 0.95 for the rest: the current favours the states that scatter least, and the bands change within kT of the Fermi level. The rise with temperature and the value at 77 K are by Ziman's formula, which at 77 K lay 10 to 80% above the full Boltzmann equation in our tests."]}, "run_times": {"this_property": ["Our DFT code, r²SCAN single point, 2 runs (28 atoms): 8 s (7×7×7 k-mesh) and 14 s (4×4×4 k-mesh) on 4 vCPUs.", "Our DFT code, r²SCAN relaxation (28 atoms, 6×6×6 k-mesh, 2 steps): 7 s on 16 vCPUs (Intel Xeon).", "Our DFT code, r²SCAN DFPT electron–phonon coupling with its ground state, Boltzmann resistivity and Eliashberg equations (28 atoms, 4×4×4 k-mesh, 2×2×2 q-mesh, 12×12×12 fine k- and q-mesh): 16 min on 32 vCPUs (Intel Xeon).", "Together these used 8.4 vCPU-hours."]}}